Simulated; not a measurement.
{"step": "Ru(Cp)* → Ru(cyclo[CCHCHCHCH])* + H*", "abbreviations": {"Cp": "cyclopentadienyl, C5H5"}, "face": "Ru(10-15)", "about": "Part of a network of reactions for the thermal atomic layer deposition of Ru on itself. The slab was cut from the crystal at rev-vdW-DF2's lattice (a = 2.711, c = 4.276 Å), and is 7.2 Å thick, with its lowest 50% of atoms held. It has narrow (0001) terraces, between steps of both close-packed sorts. In rev-vdW-DF2's tests of this slab with Cl, CO and an adatom, a finer k-mesh than the energies' moved an energy of adsorption by up to 0.01 eV (0.6%), a wider cell (where the site was the same) by 0.01 eV (0.6%), and more held layers by 0.13 eV (7.0%), where the percentages are of those energies' mean size.", "method": "Plane-wave PAW DFT in our DFT code. rev-vdW-DF2 made the structures and vibrations, from starts that learned potentials proposed, and r²SCAN+rVV10, optB88-vdW and RPBE are single points on those structures. optB88-vdW is close kin to rev-vdW-DF2, so their agreement shows little, and RPBE has no dispersion, so it binds large fragments too weakly. A star marks what is adsorbed. Each fragment is alone in its cell on a clean face, where a film that grows is crowded and rough. Energies are electronic, with no zero-point energy unless they say so. The slab is Ru80, with its lowest 40 atoms held, in a cell of 1.35 nm² by 25 Å, with a dipole correction. Its k-mesh is 2×2 shifted for structures and 3×3 for energies, which are extrapolated from a Gaussian smearing of 0.2 eV. Each energy had a search for lower electronic states. rev-vdW-DF2's also tested for a magnet, and the other methods have spin only where it found one. Wavenumbers are with the slab held still, so by the reduced mass the stretch of a bond to one of its atoms is too low, by up to about half where that atom is much the lighter. Reactants and products are each at their lowest found, and apart, from runs that aren't among those timed here. Atoms count as bonded within 1.22 times the sum of their covalent radii plus 0.1 Å, and hollows of different stacking aren't told apart.", "search": "The learned potential PET-MAD began 18 scans and 40 guesses with the bonds half made, and refined the lowest, which it also tried at 24 other places. Another learned potential climbed from 32 copies of the lowest tops. A second search began from a low pose of Ru(Cp)* that DFT had relaxed, and DFT also tried pulling that apart. DFT tried 3 of the lowest paths, and a lower one may exist. Moves between sites and conformers are taken to be faster than the step. One calculator jumped between all these structures, which is the likely cause of any warning on its trajectory's energy.", "known_errors": ["Against 15 barriers of small molecules on Ru, Rh, Ir and NiAl, derived from measurements (three are those of functionals that match molecular beams, one of them RPBE), the mean absolute error was 0.41 eV (46% of the mean size) in rev-vdW-DF2, 0.50 (55%) in r²SCAN+rVV10, 0.35 (39%) in optB88-vdW and 0.16 (18%) in RPBE. On average rev-vdW-DF2 put the 7 from the gas 0.56 eV (77%) too low, the 5 splittings on the surface 0.29 eV (31%) too low and the 3 recombinations 0.28 eV (22%) too high. In rev-vdW-DF2, 29 differences between them of over 0.2 eV (0.87 on average) were 58% off, and 86% had the right sign. So rev-vdW-DF2 missed our pass mark (0.2 eV and 25%, with differences under 50% off and 85% right in sign). RPBE met it. Trends between faces are barely tested. No measured case had a halogen, a precursor or a large ligand, or was on Mo or a silicide.", "In all 26 whole reactions that were checked against tabulated enthalpies (of metal halides, carbonyls and RuO₄), all four methods put the way from the gaseous precursor to the film too far uphill, by a mean 1.6 to 1.9 eV a molecule (47% to 57% of the mean size). Their spread doesn't show this error, and how it's shared among the steps is unknown.", "A random 162 steps were searched again on PET-MAD alone, about three times as hard and from another seed. In rev-vdW-DF2 its top was over 0.1 eV lower (about 14% of a typical barrier) in 24, and that much higher in 11. Only 10 of the lower ones were converged saddles that lead to the products, and those were at most 0.5 eV lower.", "As a test of the program alone, VASP made r²SCAN+rVV10 single points on the same structures for 1099 steps of smaller fragments without spin. Its barriers differed from our DFT code's by a mean 0.004 eV (0.6% of their mean size), and by at most 0.03."], "outcome": "The top is a saddle that was converged on DFT's forces, with a negative curvature along its mode. DFT relaxations from its two sides gave the structures before and after it. Those could stop at 0.05 eV/Å, so either may be a shelf and no true minimum.", "top_above_the_reactants_eV": {"rev-vdW-DF2": 1.0, "r²SCAN+rVV10": 1.01, "optB88-vdW": 1.06, "RPBE": 0.95, "range": "0.11 eV, 11% of their mean size (0.06 eV without RPBE)"}, "reaction_energy_eV": {"rev-vdW-DF2": 0.06, "r²SCAN+rVV10": 0.0, "optB88-vdW": 0.12, "RPBE": 0.25, "range": "0.25 eV, 233% of their mean size (0.12 eV without RPBE)", "signs": "too near zero to tell"}, "rates": {"about": "By transition-state theory, at kT/h over the highest in free energy of the top and the two sides, with no tunnelling, diffusion or count of equivalent paths. Where two fragments meet, a constant is per site, and is to be multiplied by both coverages. The adsorbate's atoms vibrate harmonically on a rigid slab, with imaginary modes and those under 50 cm⁻¹ raised to that, which understates the entropy of what is loosely bound.", "°C": [200, 300, 400], "forward": {"rev-vdW-DF2_zero_point_change_to_the_top_eV": -0.14, "rev-vdW-DF2_prefactor_over_the_top_at_300_°C_per_s": "1.0e+13", "log10_rate_constant_per_s": {"rev-vdW-DF2": [3.8, 5.4, 6.6], "r²SCAN+rVV10": [3.7, 5.3, 6.5], "optB88-vdW": [3.1, 4.9, 6.2], "RPBE": [4.3, 5.9, 7.0], "range": [1.2, 1.0, 0.8], "range_without_RPBE": [0.7, 0.5, 0.4]}}, "backward": {"rev-vdW-DF2_zero_point_change_to_the_top_eV": 0.01, "rev-vdW-DF2_prefactor_over_the_top_at_300_°C_per_s": "8.5e+12", "log10_rate_constant_per_s": {"rev-vdW-DF2": [2.8, 4.6, 5.8], "r²SCAN+rVV10": [2.0, 3.9, 5.3], "optB88-vdW": [2.8, 4.6, 5.8], "RPBE": [5.4, 6.7, 7.7], "range": [3.4, 2.8, 2.4], "range_without_RPBE": [0.8, 0.7, 0.5]}}}, "in_rev-vdW-DF2": {"apart": {"Ru(Cp)*": "Ru to 5 Ru; C to 1 Ru (×4)", "Ru(cyclo[CCHCHCHCH])*": "Ru to 5 Ru; C to 1 Ru (×5)", "H*": "H to 2 Ru"}, "along_the_path": {"before": {"eV_against_the_top_on_the_structures_mesh": -0.61, "parting_C6–H7_Å": 1.09, "bonded": "Ru to 5 Ru"}, "top": {"eV_against_the_top_on_the_structures_mesh": 0.0, "parting_C6–H7_Å": 1.53, "bonded": "Ru to 5 Ru; C to 1 Ru; H to 1 Ru"}, "after": {"eV_against_the_top_on_the_structures_mesh": -0.47, "parting_C6–H7_Å": 2.77, "bonded": "Ru to 5 Ru; C to 1 Ru; H to 3 Ru"}}, "at_the_top": {"bonds_to_the_slab_Å": {"Ru1–Ru(s)": [2.51, 2.65, 2.65, 2.67, 2.8], "C6–Ru(s)": [2.08], "H7–Ru(s)": [1.77]}, "own_bonds_Å": {"Ru1–C2": 2.27, "Ru1–C4": 2.23, "C2–C4": 1.43, "Ru1–C6": 2.16, "C4–C6": 1.46, "Ru1–C8": 2.24, "C6–C8": 1.45, "Ru1–C10": 2.29, "C2–C10": 1.43, "C8–C10": 1.42}, "bader_charge_e": -0.11, "bader_charges_e": {"Ru1": 0.25, "C2": -0.09, "C4": -0.1, "C6": -0.25, "C8": -0.09, "C10": -0.09}, "work_function_eV": {"clean": 4.87, "with_it": 4.36}, "d_band_centre_of_the_bonded_atoms_when_clean_eV": -1.45, "largest_move_of_a_slab_atom_Å": 0.08, "wavenumbers_cm-1": "954i 75 106 122 146 155 218 312 329 406 545 546 616 780 786 794 811 842 871 974 1009 1040 1083 1159 1257 1303 1370 1372 1462 3099 3107 3139 3152", "structure_Å": "Ru1 0.00 0.00 0.66; C2 0.12 -0.26 2.91; H3 -0.03 -1.22 3.41; C4 1.36 0.24 2.41; H5 2.34 -0.22 2.54; C6 1.10 1.51 1.74; H7 1.84 2.78 1.31; C8 -0.31 1.80 1.96; H9 -0.82 2.70 1.60; C10 -0.90 0.71 2.64; H11 -1.95 0.61 2.89; Ru(s) -0.16 1.50 -1.52; Ru(s) 0.14 -1.30 -1.49; Ru(s) -2.27 -0.16 -0.68; Ru(s) 2.10 1.70 -0.07; Ru(s) 2.33 -1.04 -0.13"}}, "doubts": ["Some of these results are doubtful; see the notes after them."], "notes_on_the_results": {"doubts": ["Ru(Cp)* has a ring that lies on the slab, and holds its Ru by only one carbon, so it's well on the way to splitting.", "Ru(cyclo[CCHCHCHCH])* has a ring that lies on the slab, and holds its Ru by only one carbon, so it's well on the way to splitting."]}, "run_times": ["a search for a fragment's poses with the learned potential PET-MAD (91 atoms): 684 s on 16 vCPUs (AMD EPYC).", "a search for a step's saddles with the learned potential PET-MAD, 2 runs (91 atoms): 681 to 798 s each on 16 vCPUs (AMD EPYC).", "rev-vdW-DF2 search for a saddle and its ends in our DFT code, with the learned potential PET-MAD choosing the steps, 3 runs (91 atoms): 1,250 to 5,404 s each on 16 vCPUs (AMD EPYC, Intel Xeon).", "rev-vdW-DF2 relaxation of a slab in our DFT code (80 atoms): 45 s on 16 vCPUs (AMD EPYC).", "rev-vdW-DF2 single point on a slab in our DFT code, with a search for lower electronic states, 3 runs (80 to 91 atoms): 31 to 586 s each on 16 vCPUs (AMD EPYC).", "r²SCAN+rVV10 single point on a slab in our DFT code, with a search for lower electronic states, 2 runs (80 to 91 atoms): 170 to 212 s each on 16 vCPUs (AMD EPYC).", "optB88-vdW single point on a slab in our DFT code, with a search for lower electronic states, 2 runs (80 to 91 atoms): 45 to 188 s each on 16 vCPUs (AMD EPYC, Intel Xeon).", "RPBE single point on a slab in our DFT code, with a search for lower electronic states, 2 runs (80 to 91 atoms): 39 to 60 s each on 16 vCPUs (AMD EPYC).", "searches for saddles and their ends with a learned potential, and not DFT (91 atoms): 11 s on one shared H100.", "rev-vdW-DF2 force constants of an adsorbate by finite differences in our DFT code, 2 runs (91 atoms): 989 to 1,316 s each on 16 vCPUs (AMD EPYC, Intel Xeon)."]}